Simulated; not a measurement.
{"property": "binding of a point defect to a dislocation", "host": "GaP", "host_structure": "zinc-blende", "dislocation": "90° Shockley partial", "burgers_vector": "1/6⟨112⟩, 2.23 Å long", "line": "⟨110⟩", "glide_plane": "{111}", "core": "P core", "form": "glide set, with the double-period reconstruction", "defect": "Si in place of Ga", "series": ["Substitutes for Ga, and its vacancy, at the 90° Shockley partial (P core; double period) in GaP, by defect", "Si in place of Ga at the dislocations of GaP, by dislocation"], "definition": "The defect's energy in the perfect crystal less that at its best place found at the core, each over the same cell without it, so that a positive value means attraction. The defect is defined by the atoms added and removed, and may take any shape. The main value has the Fermi level at the middle of each method's own gap, and on each side the charge that HSE06 makes stable there, among those found. The cores' own bands keep their filling.", "cell": "A periodic cell of 576 atoms, 15.4 Å long along the line, has two straight dislocations of opposite sign, joined by a ribbon of intrinsic stacking fault. Each lies 19 Å from the nearest other, and the cell was strained to cancel its mean stress, except along the line. The two cores are chemically unlike, and can carry opposite charges, which shifts each one's electrostatic potential. One dislocation takes the defect.", "method": "Plane-wave PAW DFT in our DFT code, at 0 K, with no vibrations or spin–orbit coupling. Every run has a cutoff of 330 eV (the middle of its fade, and below the program's default for many elements) and Gaussian smearing of 0.01 eV. r²SCAN relaxed the structures, at its own lattice. The values in HSE06 and a dielectric-dependent r²SCAN hybrid (10.7% exact exchange, which is 1/ε∞ in r²SCAN) are single points on those. Each supercell's energy follows our DFT code's search for lower electronic states, magnetic ones included. The reference is a perfect supercell of 576 atoms with the same length along the line. Forces are under 0.02 eV/Å, at the k-point (¼, ¼, ¼). Charged cells have Kumagai and Oba's correction, with r²SCAN's static permittivity (a mean of 11.4), and the two cells are aligned by the potential at the atoms farthest from the cores. A charge counts only where our own test finds its carriers bound to the defect, and not spread through the cell or along a core. A carrier that only a hybrid's own relaxation would trap is missed.", "search": "At the core the learned potential PET-MAD made 65 relaxations, from unlike sites and from random leaps. At each charge of the main search another learned potential relaxed 45 starts. DFT relaxed 60 structures: the lowest of those and some sites picked for their strain or bonding, and at other charges its own lowest and some with a bond opened, and some in or beside the form in which the clean core traps a pair of carriers, and some from forms that were found for like defects or in other cells. The perfect crystal was searched likewise, with 7 in DFT.", "known_errors": "This kind of calculation missed its small check against measurements. In Si, r²SCAN binds neutral O 44% and neutral B 90% more strongly than measured, and neutral Au 53% more weakly, though measurements average over sites. A weaker check of sites, mostly against images of nitride alloys, passed with 9 of 10: in eight cases in GaN, AlN and diamond (four from one experiment) r²SCAN puts the solute on the observed side of the core, as its size alone would, and in GaN it picks the dislocation that gathers more Al, but not the one that gathers more Mg. Binding energies in other hosts, and the charge levels, are unchecked. In 15 repeats, a cell with 1.8 times the atoms changed r²SCAN's binding by 0.025 eV (3%) on average, and by up to 0.08 eV (20%) for a charged dopant in GaAs. In 5, a longer line changed it by 0.016 eV (1%) on average. In 29 random cases, two searches from different seeds, one twice as wide and neither with exchanges of atoms, gave main values within 0.05 eV in 25. For a vacancy and an interstitial in SiC they differed by 0.6 and 0.7 eV (19 and 66%). In 6 cases the energy at some charge differed by over 0.1 eV, so the other charges and the levels are less sure. On 67 bindings in 14 semiconductors, r²SCAN in VASP differed by 0.024 eV (2%) on average, and at most by 0.18 eV (43%), for Cu in InP. That leaves out five in which VASP ended in another spin state, and those in which it gave no value. In 58 tests of r²SCAN, PBEsol and RPBE on small cells, these settings gave forces within 0.5% of those at 600 eV with the default cores.", "doubts": ["A charged defect's binding here includes the electrostatic potential of a charged line, which depends on the distance to the other core, and in a real crystal on its screening.", "Some of these results are doubtful; see the notes after them."], "charge": {"at_the_core": -1, "in_the_perfect_crystal": 1}, "binding_energy_eV": {"r²SCAN": 0.68, "HSE06": 0.46, "dielectric-dependent r²SCAN hybrid": 0.63}, "agreement": "All find attraction. They span 0.22 eV, or 37% of their mean size.", "by_charge": {"+1": {"r²SCAN at the core": "4 P at 2.24–2.27 Å, 0.0 μB", "r²SCAN in the perfect crystal": "4 P at 2.29 Å, 0.0 μB", "binding_eV": {"r²SCAN": 0.05, "HSE06": 0.06}}, "0": {"r²SCAN at the core": "4 P at 2.25–2.28 Å, 1.0 μB", "r²SCAN in the perfect crystal": "leaves electrons in a band"}, "−1": {"r²SCAN at the core": "4 P at 2.21–2.29 Å, 0.0 μB", "r²SCAN in the perfect crystal": "3 P at 2.28 Å, 0.0 μB, and metastable, as freeing carriers to a band gains 0.39 eV"}, "−2": {"r²SCAN at the core": "4 P at 2.23–2.28 Å, 1.0 μB", "r²SCAN in the perfect crystal": "not calculated"}, "−3": {"r²SCAN at the core": "4 P at 2.20–2.28 Å, 0.0 μB", "r²SCAN in the perfect crystal": "leaves electrons in a band"}}, "charge_levels": {"about": "Transitions between the charges that count, in eV above the perfect crystal's valence edge, so with no shallow, hydrogen-like ones. HSE06 has only the charges that r²SCAN makes stable, or nearly so, in or near its gap, at the core or in the crystal. The core's are given only within the window in which the clean core stays neutral, as judged by the clean array's bands and by opening a bond to trap two carriers. Here it's narrowed by a deeper trap, which separate runs found by relaxing a guest's charged form without the guest.", "r²SCAN": {"crystal's_gap": 1.85, "in_the_perfect_crystal": "none found", "window": [0.45, 0.92], "at_the_core": {"+1/−1": 0.61, "−1/−3": 0.87}, "binding_eV_with_the_Fermi_level_at_the_window's_ends": [0.05, 0.78]}, "HSE06": {"crystal's_gap": 2.23, "in_the_perfect_crystal": "none found", "window": [0.52, 1.25], "at_the_core": {"+1/−1": 0.92, "−1/−3": 1.18}, "binding_eV_with_the_Fermi_level_at_the_window's_ends": [0.06, 0.87]}}, "by_place": {"about": "r²SCAN's binding at each unlike place that it relaxed, with the charge +1 there and in the perfect crystal. It leaves out 2 where the defect didn't hold that charge or the other dislocation changed, which may be lower.", "columns": ["x from the core's middle (Å)", "y", "the clean site's volume (% over the crystal's)", "nearest atoms", "binding (eV)"], "rows": [[-2.1, -5.8, -3.9, "4 P at 2.24–2.27 Å", 0.05], [-10.9, -8.8, 0.0, "4 P at 2.28–2.29 Å", 0.0, "between the dislocations"], [-3.1, -2.6, -3.6, "4 P at 2.24–2.30 Å", -0.13], [3.3, -2.6, -2.1, "4 P at 2.24–2.31 Å", -0.13], [3.3, -2.5, -1.3, "4 P at 2.23–2.31 Å", -0.19], [0.8, 0.7, 3.7, "4 P at 2.27–2.38 Å", -0.6], [3.8, 0.7, 6.4, "4 P at 2.25–2.42 Å", -0.61]]}, "structures_in_r²SCAN": {"about": "Of the main states. Atoms are given in Å from the guest, with z along the line, and at the core y normal to {111}. The crystal's nearest neighbours are 2.36 Å apart. A Löwdin charge depends on its basis, and suits only a comparison of the two places.", "clean_core": {"period_ang": 7.71, "in_7.71_ang_of_line": {"rings_of_3_4_5_or_7_atoms": {"5": 4, "7": 8}, "atoms_without_their_four_usual_neighbours": {"P bonded to 3 Ga and 1 P": 4}}, "shortest_and_longest_bonds_ang": {"Ga–P": [2.29, 2.49], "P–P": [2.25, 2.25]}, "least_and_greatest_bond_angle_deg": [93, 133]}, "at_the_core": {"ang_from_the_core's_middle": 2.5, "side": "the extra half-plane's (compressed)", "clean_site's_Voronoi_volume_percent_over_the_crystal's": -1.0, "clean_site's_neighbours": {"P": 4}, "electron's_potential_energy_at_the_clean_site_over_the_far_atoms'_eV": -0.32, "nearest_atoms": "4 P at 2.21–2.29 Å", "ang_off_its_site": 0.21, "host_atoms_that_moved_over_0.3_bonds": 4, "Lowdin_charge_e": 0.46, "moment_added_to_the_cell_muB": 0.0, "charge_correction_eV": 0.06, "atoms": ["Si 0.00 0.00 0.00", "P 0.37 2.17 0.07", "P -2.12 -0.81 -0.07", "P 0.97 -0.80 1.90", "P 1.08 -0.79 -1.86", "Ga -0.71 3.10 -1.78", "Ga 3.18 0.07 1.84", "Ga -3.22 0.01 1.85", "Ga -0.73 3.06 1.98", "Ga -3.20 0.05 -1.99", "Ga 1.00 -3.17 1.90", "Ga 0.05 -0.01 -3.84", "Ga 1.06 -3.18 -1.93", "Ga -2.23 -3.18 -0.06", "Ga 3.33 -0.07 -2.03", "Ga -0.16 -0.09 3.91", "P 2.81 2.35 1.78", "P -2.99 2.35 1.80"]}, "in_the_perfect_crystal": {"nearest_atoms": "4 P at 2.29 Å", "ang_off_its_site": 0.0, "host_atoms_that_moved_over_0.3_bonds": 0, "Lowdin_charge_e": 0.47, "moment_added_to_the_cell_muB": 0.0, "charge_correction_eV": 0.07, "atoms": ["Si 0.00 0.00 0.00", "P -2.15 -0.76 0.00", "P 0.00 2.29 0.00", "P 1.08 -0.76 1.87", "P 1.08 -0.76 -1.87", "Ga -1.12 3.13 1.95", "Ga -3.33 0.02 -1.95", "Ga -3.33 0.02 1.95", "Ga 3.35 0.02 1.91", "Ga -1.12 3.13 -1.95", "Ga 1.10 -3.16 -1.91", "Ga 2.25 3.13 0.00", "Ga 1.10 -3.16 1.91", "Ga 3.35 0.02 -1.91", "Ga -2.20 -3.17 0.00", "Ga -0.02 0.02 3.86", "Ga -0.02 0.02 -3.86"]}}, "notes_on_the_results": {"doubts": ["Atoms over two bonds from the defect moved by up to 1.2 Å, so the core has shifted or been rebuilt, and the value holds for one defect in each 15 Å of line.", "In r²SCAN the clean cell would itself take up charge at that Fermi level, so the neutral line isn't the true reference there."]}, "run_times": ["r²SCAN relaxation of the host alone in the dipole's cell, with a search for lower electronic states, in our DFT code (576 atoms): 44 s on one H200.", "a search of a defect's sites and shapes, with the learned potential PET-MAD, 2 runs (576 atoms): 175 to 246 s each on 16 vCPUs (Intel Xeon).", "r²SCAN relaxation of the defect in the dipole's cell, with a search for lower electronic states, in our DFT code, 60 runs (576 atoms): 42 to 203 s each on one H100.", "relaxations with a learned potential, and not DFT, 9 runs (576 atoms): 5 to 13 s each on one shared H100.", "r²SCAN relaxation of the host after the guest has left, in the dipole's cell, with a search for lower electronic states, in our DFT code, 6 runs (576 atoms): 60 to 251 s each on one H100.", "HSE06 single point of the defect in the dipole's cell, with a search for lower electronic states, in our DFT code, 3 runs (576 atoms): 86 to 95 s each on one H100.", "HSE06 single point of the host alone in the dipole's cell, with a search for lower electronic states, in our DFT code (576 atoms): 79 s on one H200.", "r²SCAN relaxation of carriers that the clean core traps, in the dipole's cell, with a search for lower electronic states, in our DFT code, 2 runs (576 atoms): 50 to 233 s each on one H100.", "HSE06 single point of carriers that the clean core traps, in the dipole's cell, with a search for lower electronic states, in our DFT code (576 atoms): 93 s on one H100.", "dielectric-dependent r²SCAN hybrid single point of the defect in the dipole's cell, with a search for lower electronic states, in our DFT code (576 atoms): 115 s on one H100.", "dielectric-dependent r²SCAN hybrid single point of the host alone in the dipole's cell, with a search for lower electronic states, in our DFT code (576 atoms): 105 s on one H200.", "r²SCAN relaxation of the host alone in the perfect supercell, with a search for lower electronic states, in our DFT code (576 atoms): 35 s on one H200.", "r²SCAN relaxation of the defect in the perfect supercell, with a search for lower electronic states, in our DFT code, 7 runs (576 atoms): 42 to 114 s each on one H100.", "HSE06 single point of the defect in the perfect supercell, with a search for lower electronic states, in our DFT code, 2 runs (576 atoms): 91 to 101 s each on one H100.", "HSE06 single point of the host alone in the perfect supercell, with a search for lower electronic states, in our DFT code (576 atoms): 79 s on one H200.", "dielectric-dependent r²SCAN hybrid single point of the defect in the perfect supercell, with a search for lower electronic states, in our DFT code (576 atoms): 126 s on one H100.", "dielectric-dependent r²SCAN hybrid single point of the host alone in the perfect supercell, with a search for lower electronic states, in our DFT code (576 atoms): 112 s on one H200."]}